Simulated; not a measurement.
{"title": "Si₂H₆(g) → Si₂H₅* + H*, at the two atoms of one dimer (bare Si and bare Si) on Si(001)-2×1, with one P atom just under the site", "sort": "dissociative adsorption", "process": "epitaxy on Si from the vapour, or its doping, pretreatment or contamination", "equation": "Si₂H₆(g) → Si₂H₅* + H*", "surface": "Si(001)-2×1, with one P atom just under the site: rows of dimers, eight to a cell. It is clean. The site is the two atoms of one dimer (Si and Si), which are bare. In the equation, * marks a group on the surface.", "molecules": ["disilane"], "series": [{"series": "dissociative adsorption, as a guest atom changes (reaction: Si₂H₆(g) → Si₂H₅* + H*; crystal: Si; face: (001)-2×1; cover of the other sites: none; at the two atoms of one dimer (bare Si and bare Si))", "what_changes": "a guest atom", "here": "with one P atom just under the site"}, {"series": "dissociative adsorption, as the reaction changes (crystal: Si; face: (001)-2×1; cover of the other sites: none; a guest atom: with one P atom just under the site; at the two atoms of one dimer (bare Si and bare Si))", "what_changes": "the reaction", "here": "Si₂H₆(g) → Si₂H₅* + H*"}], "method": {"slab": "The slab has 7 atomic layers, and was built at the bulk's r²SCAN+rVV10 lattice constants. Its lowest two layers are held, as is the underside's ending of H. The top's reconstruction and cover were chosen, and weren't tested against others. For this record DFT relaxed all but the 64 held atoms of the slab's 144 (Si₁₁₁PH₃₂), in a periodic cell of 15.37 by 15.37 Å at 90° (2.36 nm²) that is 27.5 Å high.", "dft": "Plane-wave PAW DFT in our DFT code, with a cutoff of 510 eV (around which the plane waves fade out), the single k-point (0.25, 0.25), Gaussian smearing of 0.02 eV and a dipole correction. Each gas is one molecule in a box, at the same cutoff. Structures were converged on r²SCAN+rVV10's own forces, to 0.03 eV/Å unless a doubt says otherwise, by our optimiser, in which a learned potential only chooses the next point. Each energy is then a single point with a search for lower electronic states, magnetic ones included. The values in HSE06-D3(BJ), rev-vdW-DF2 and RPBE are such single points on r²SCAN+rVV10's structures, and not those methods' own minima or saddles. RPBE has no dispersion term, so can put a state that dispersion binds, as it does a large adsorbed molecule, far too high.", "search": "Paths were searched with the potential PET-MAD (PET-MAD-S 1.6, learned from r²SCAN without spin), with D3(BJ) added. From 2 choices of reacting atoms it relaxed 236 poses with the bonds half made, tried to climb from 35 of them to saddles, and drove the bonds from 20 other starts, and found 19 paths, repeats included. Some of those tries were on this slab with its other bare atoms of group IV capped by H, since the potential can let them catch the fragments. A saddle from there was only a first guess on the bare slab. 4 of the lowest paths were then tried in DFT. The record gives one that runs downhill from the gas if there is one, and otherwise the lowest, preferring those without side reactions. Each saddle has a negative curvature in DFT, and was followed down on both sides. A lower path, or another reaction altogether, may exist. Any barrier between the gas and the path's start wasn't searched for in DFT.", "zero_point_terms": "They are harmonic, from the vibrations of 14 atoms at and around the reacting bonds, with all the others held. Each is for r²SCAN+rVV10's own states, and needn't suit a method whose value is between others.", "warnings": "The optimiser's points go through the program's interface for dynamics, which can warn of a trajectory's energy whenever the search jumps to an unrelated structure. A real change of electronic state at a given structure shows against its single point, and is then listed as a doubt."}, "known_errors": ["This sort of step missed our check against measurements. Against 3 measured activation energies of hydrides' and HCl's sticking on Si(001) and Ge(001), with zero-point terms added and the lowest of our mechanisms for each, r²SCAN+rVV10 was off by 0.33 eV on average (98% of their mean size), and too low in each. On the same structures the error was 0.26 eV (77%) in HSE06-D3(BJ), 0.21 eV (62%) in rev-vdW-DF2, 0.19 eV (57%) in RPBE. An apparent activation energy of sticking is only a rough measure of the saddle's energy from the gas.", "In 94 random steps of this kind, a second search with two to four times the tries found a path more than 0.1 eV lower, or one with no barrier, in 6, where barriers averaged 1.0 eV. Six slower ones hadn't ended, and neither search can find a mechanism that wasn't among its routes.", "On our structures, mostly of non-metals, VASP's single points repeated 133 of r²SCAN+rVV10's barriers to 0.008 eV on average (1% of their mean size), and 159 reaction energies to 0.012 eV (1%). A finer k-mesh moved such values by under 0.01 eV on average (under 1%), and by 0.17 eV at most.", "Energies are electronic ones, extrapolated to no smearing, with no zero-point, thermal or entropy terms and no spin–orbit coupling. They hold for this slab and coverage, and the slab's size wasn't varied for this case."], "doubts": ["Some of these results are doubtful; see the notes after them."], "reacting_bonds": {"site_and_mechanism": "Si₂H₅ goes to a surface Si atom and H to the other", "bonds_to_form": ["Si146–Si12", "H147–Si11"], "bonds_to_break": ["Si146–H147"]}, "outcome": "One saddle was found on the path.", "values": [{"quantity": "barrier", "definition": "The energy of the saddle less that of the path's start.", "eV": {"r²SCAN+rVV10": 0.42, "HSE06-D3(BJ)": 0.46, "rev-vdW-DF2": 0.48, "RPBE": 0.32}, "agreement": "The slab's 3 methods with dispersion span 0.06 eV, or 14% of r²SCAN+rVV10's value.", "zero_point_term_to_add_eV": {"r²SCAN+rVV10": -0.03}}, {"quantity": "saddle's energy from the gas", "definition": "The energy of the saddle less that of the reactants apart. It's negative where the saddle lies below the gas's level.", "eV": {"r²SCAN+rVV10": -0.18, "HSE06-D3(BJ)": -0.37, "rev-vdW-DF2": -0.07, "RPBE": 0.44}, "agreement": "The slab's 3 methods with dispersion agree on the sign, and span 0.30 eV, or 167% of r²SCAN+rVV10's value. RPBE, without dispersion, has the opposite sign to r²SCAN+rVV10.", "zero_point_term_to_add_eV": {"r²SCAN+rVV10": -0.01}}, {"quantity": "reverse barrier", "definition": "The energy of the saddle less that of the path's end.", "eV": {"r²SCAN+rVV10": 2.3, "HSE06-D3(BJ)": 2.28, "rev-vdW-DF2": 2.15, "RPBE": 2.15}, "agreement": "The slab's 3 methods with dispersion span 0.15 eV, or 7% of r²SCAN+rVV10's value.", "zero_point_term_to_add_eV": {"r²SCAN+rVV10": -0.06}}, {"quantity": "largest rise", "definition": "Each method's own largest rise from one state to a later one, between the reactants and the products, among the states that it calculated. In r²SCAN+rVV10 it's from the path's start to the saddle.", "eV": {"r²SCAN+rVV10": 0.42, "HSE06-D3(BJ)": 0.46, "rev-vdW-DF2": 0.48, "RPBE": 0.44}, "agreement": "The slab's 3 methods with dispersion span 0.06 eV, or 14% of r²SCAN+rVV10's value.", "zero_point_term_to_add_eV": {"r²SCAN+rVV10": -0.03}}, {"quantity": "adsorption energy", "definition": "The energy of the path's start less that of the reactants apart. It's negative where the gas binds, before it reacts. Only places near the reacting sites were searched.", "eV": {"r²SCAN+rVV10": -0.61, "HSE06-D3(BJ)": -0.83, "rev-vdW-DF2": -0.54, "RPBE": 0.12}, "agreement": "The slab's 3 methods with dispersion agree on the sign, and span 0.29 eV, or 48% of r²SCAN+rVV10's value. RPBE, without dispersion, has the opposite sign to r²SCAN+rVV10.", "zero_point_term_to_add_eV": {"r²SCAN+rVV10": 0.02}}, {"quantity": "reaction energy", "definition": "The energy of the path's end less that of the reactants apart. It's negative where the step releases energy. The product is the minimum in which this path ends, and may not be the lowest.", "eV": {"r²SCAN+rVV10": -2.49, "HSE06-D3(BJ)": -2.65, "rev-vdW-DF2": -2.21, "RPBE": -1.71}, "agreement": "The slab's 3 methods with dispersion agree on the sign, and span 0.44 eV, or 18% of r²SCAN+rVV10's value. RPBE, without dispersion, has the same sign as r²SCAN+rVV10.", "zero_point_term_to_add_eV": {"r²SCAN+rVV10": 0.05}}, {"quantity": "reaction energy to the lowest product found", "definition": "The same equation's energy, to the lowest product of a separate search over sites and conformers, which a learned potential proposed and DFT relaxed. No path to that product was calculated. This case's series take this value. Its route or site, before it relaxed: Si₂H₅ goes to a surface Si atom and H to the other. In it Si11 is bonded to H147, P23, Si27 and Si12; Si12 is bonded to Si146, Si28, Si24 and Si11; Si146 is bonded to H149, H148, Si12 and Si145; H147 is bonded to Si11. It's the lower of the two in r²SCAN+rVV10, but in RPBE the product of the plain reaction energy lies lower.", "eV": {"r²SCAN+rVV10": -2.6, "HSE06-D3(BJ)": -2.77, "rev-vdW-DF2": -2.3, "RPBE": -1.68}, "agreement": "The slab's 3 methods with dispersion agree on the sign, and span 0.47 eV, or 18% of r²SCAN+rVV10's value. RPBE, without dispersion, has the same sign as r²SCAN+rVV10."}], "rate_constants": {"about": "log₁₀ of rates in s⁻¹ over one saddle at one site, by harmonic transition-state theory. Each takes its method's energies, and r²SCAN+rVV10's quantum vibrations of the atoms that the zero-point terms cover, with those under 50 cm⁻¹ raised to that. The spread is that of the methods with dispersion. It isn't the whole error, since tunnelling, other paths, anharmonic motion and the other atoms' entropy are left out. None is given where a barrier is too low for the theory, or from a molecule that the method binds by under 3kT. They haven't been checked against measurements, and aren't rates of growth or etching.", "tables": [{"of": "From the gas over the saddle. It's for a free site and an ideal gas at 1 Torr, and holds while adsorbed molecules mostly desorb again. None is given where they would mostly fill the site.", "rates": [{"celsius": 400, "log10_per_second": {"r²SCAN+rVV10": 3.0, "HSE06-D3(BJ)": 4.4, "rev-vdW-DF2": 2.1, "RPBE": -1.6}, "spread_in_decades": 2.3}, {"celsius": 600, "log10_per_second": {"r²SCAN+rVV10": 2.9, "HSE06-D3(BJ)": 4.0, "rev-vdW-DF2": 2.2, "RPBE": -0.7}, "spread_in_decades": 1.8}, {"celsius": 800, "log10_per_second": {"r²SCAN+rVV10": 2.8, "HSE06-D3(BJ)": 3.7, "rev-vdW-DF2": 2.3, "RPBE": -0.1}, "spread_in_decades": 1.4}, {"celsius": 1000, "log10_per_second": {"r²SCAN+rVV10": 2.8, "HSE06-D3(BJ)": 3.6, "rev-vdW-DF2": 2.3, "RPBE": 0.4}, "spread_in_decades": 1.3}]}, {"of": "From the path's start over the saddle. The molecule can desorb instead, so this doesn't rank gases by how readily they react.", "rates": [{"celsius": 400, "log10_per_second": {"r²SCAN+rVV10": 9.7, "HSE06-D3(BJ)": 9.4, "rev-vdW-DF2": 9.3, "RPBE": null}, "spread_in_decades": 0.4}, {"celsius": 600, "log10_per_second": {"r²SCAN+rVV10": 10.4, "HSE06-D3(BJ)": 10.2, "rev-vdW-DF2": 10.1, "RPBE": null}, "spread_in_decades": 0.3}, {"celsius": 800, "log10_per_second": {"r²SCAN+rVV10": 10.9, "HSE06-D3(BJ)": 10.7, "rev-vdW-DF2": 10.6, "RPBE": null}, "spread_in_decades": 0.3}, {"celsius": 1000, "log10_per_second": {"r²SCAN+rVV10": 11.2, "HSE06-D3(BJ)": 11.0, "rev-vdW-DF2": 10.9, "RPBE": null}, "spread_in_decades": 0.3}]}, {"of": "Backwards from the path's end over the saddle.", "rates": [{"celsius": 400, "log10_per_second": {"r²SCAN+rVV10": -3.9, "HSE06-D3(BJ)": -3.7, "rev-vdW-DF2": -2.7, "RPBE": -2.7}, "spread_in_decades": 1.2}, {"celsius": 600, "log10_per_second": {"r²SCAN+rVV10": 0.0, "HSE06-D3(BJ)": 0.2, "rev-vdW-DF2": 0.9, "RPBE": 0.9}, "spread_in_decades": 0.9}, {"celsius": 800, "log10_per_second": {"r²SCAN+rVV10": 2.5, "HSE06-D3(BJ)": 2.6, "rev-vdW-DF2": 3.2, "RPBE": 3.2}, "spread_in_decades": 0.7}, {"celsius": 1000, "log10_per_second": {"r²SCAN+rVV10": 4.2, "HSE06-D3(BJ)": 4.2, "rev-vdW-DF2": 4.8, "RPBE": 4.8}, "spread_in_decades": 0.6}]}]}, "notes": ["HSE06-D3(BJ)'s values are less sure, since the program warned of the surface before the step, the path's start, the saddle and the path's end (dispersion reference change, gap may close)."], "states": {"about": "All of these are r²SCAN+rVV10's, unless a key names another method. An atom's number is its place in the cell, and a bonded neighbour is any atom within about 1.3 times the sum of the covalent radii, which at a saddle can be a mere contact. Energies count from the surface before the step, with any arriving gas far away. An imaginary wavenumber is from DFT's curvature along a direction that the optimiser's model gave, so its size is a lower limit. Stiff vibrations are the harmonic ones above 1300 cm⁻¹, of the atoms around the reacting bonds alone. Bader's charges are left out where their basins were doubtful, and on a slab with covalent bonds between like atoms, where their signs can mislead. Löwdin's are on another scale, and are too positive by the electrons that their orbitals miss, as their mean shows. Atoms' moments are Hirshfeld's. A slab's gap and edges are those of the whole thin slab at its k-points, surface states and underside included, so they aren't the material's own. Those points omit Γ, so they can overstate even the slab's gap, and serve only to compare states. Where a molecule has no bound empty level, its LUMO is a state of its box. The dipole is the whole cell's, and is positive where its positive end is on top.", "in_order": [{"state": "the surface before the step", "is": "a minimum", "bonded_neighbours_Å": {"Si11": "P23 2.28, Si27 2.31, Si12 2.33", "Si12": "Si11 2.33, Si24 2.39, Si28 2.40"}, "loewdin_charges_e": {"Si11": 0.25, "Si12": -0.12, "mean of all atoms": 0.04}, "moments_muB": {"cell": 1.0, "Si8": 0.21, "Si11": 0.15, "Si16": 0.11, "Si3": 0.11}, "gap_eV": {"r²SCAN+rVV10": 0.25, "HSE06-D3(BJ)": 0.4}, "band_edges_from_the_vacuum_eV": {"r²SCAN+rVV10": {"highest_filled": -5.0, "lowest_empty": -4.76}, "HSE06-D3(BJ)": {"highest_filled": -4.96, "lowest_empty": -4.56}}, "dipole_e_Å": -0.38}, {"state": "the arriving gas", "is": "a molecule of Si₂H₆", "lengths_Å": {"Si146–H147": 1.48}, "stiff_vibrations_per_cm": [2209, 2214, 2215, 2216, 2224, 2225], "bonded_neighbours_Å": {"Si146": "H149 1.48, H148 1.48, H147 1.48, Si145 2.34", "H147": "Si146 1.48"}, "loewdin_charges_e": {"Si146": 0.4, "H147": -0.07, "mean of all atoms": 0.05}, "homo_lumo_gap_eV": {"r²SCAN+rVV10": 7.19, "HSE06-D3(BJ)": 7.45}}, {"state": "the path's start", "is": "a minimum", "energy_eV": -0.61, "lengths_Å": {"Si146–Si12": 4.17, "H147–Si11": 1.77, "Si146–H147": 1.57}, "stiff_vibrations_per_cm": [1803, 2190, 2197, 2210, 2232, 2256], "bonded_neighbours_Å": {"Si11": "H147 1.77, P23 2.30, Si27 2.36, Si12 2.38", "Si12": "Si11 2.38, Si24 2.39, Si28 2.40", "Si146": "H149 1.48, H148 1.49, H147 1.57, Si145 2.34", "H147": "Si146 1.57, Si11 1.77"}, "loewdin_charges_e": {"Si11": 0.32, "Si12": -0.17, "Si146": 0.48, "H147": -0.11, "mean of all atoms": 0.04}, "moments_muB": {"cell": 1.0, "Si8": 0.51}, "gap_eV": {"r²SCAN+rVV10": 0.3, "HSE06-D3(BJ)": 0.56}, "dipole_e_Å": -0.06}, {"state": "the saddle", "is": "a saddle", "energy_eV": -0.18, "lengths_Å": {"Si146–Si12": 2.92, "H147–Si11": 1.6, "Si146–H147": 1.75}, "angles_deg": {"H147–Si146–Si12": 77, "Si146–H147–Si11": 119}, "imaginary_wavenumber_per_cm": 180, "stiff_vibrations_per_cm": [1627, 2195, 2203, 2215, 2227, 2240], "bonded_neighbours_Å": {"Si11": "H147 1.60, P23 2.30, Si27 2.36, Si12 2.37, Si146 2.89", "Si12": "Si24 2.37, Si11 2.37, Si28 2.39, Si146 2.92", "Si146": "H148 1.48, H149 1.48, H147 1.75, Si145 2.36, Si11 2.89, Si12 2.92", "H147": "Si11 1.60, Si146 1.75"}, "loewdin_charges_e": {"Si11": 0.29, "Si12": -0.17, "Si146": 0.49, "H147": -0.07, "mean of all atoms": 0.04}, "moments_muB": {"cell": 1.0, "Si8": 0.51}, "gap_eV": {"r²SCAN+rVV10": 0.27, "HSE06-D3(BJ)": 0.55}, "dipole_e_Å": -0.07}, {"state": "the path's end", "is": "a minimum", "energy_eV": -2.49, "lengths_Å": {"Si146–Si12": 2.34, "H147–Si11": 1.49, "Si146–H147": 3.98}, "stiff_vibrations_per_cm": [2168, 2169, 2186, 2206, 2216, 2225], "bonded_neighbours_Å": {"Si11": "H147 1.49, P23 2.31, Si27 2.37, Si12 2.41", "Si12": "Si146 2.34, Si24 2.36, Si28 2.36, Si11 2.41", "Si146": "H148 1.49, H149 1.49, Si12 2.34, Si145 2.34", "H147": "Si11 1.49"}, "loewdin_charges_e": {"Si11": 0.25, "Si12": 0.02, "Si146": 0.26, "H147": -0.04, "mean of all atoms": 0.04}, "moments_muB": {"cell": 1.0, "Si8": 0.5}, "gap_eV": {"r²SCAN+rVV10": 0.32, "HSE06-D3(BJ)": 0.61}, "dipole_e_Å": -0.24}]}, "structures": {"about": "Positions in Å of the reacting groups and the atoms that hold them, with the vacuum along +z. The slab is periodic in its plane, so two bonded atoms may be printed a cell apart. The minima and saddles are r²SCAN+rVV10's.", "the path's start": "Si11 8.61 7.65 14.62; Si12 10.89 7.64 15.28; P23 7.87 5.72 13.60; Si24 11.41 5.84 13.79; Si27 7.78 9.70 13.79; Si28 11.40 9.48 13.82; Si145 5.77 5.04 17.59; Si146 7.49 6.63 17.48; H147 7.63 7.17 16.01; H148 7.19 7.92 18.15; H149 8.84 6.16 17.86; H150 5.18 4.79 16.25; H151 6.36 3.79 18.13; H152 4.70 5.53 18.50", "the saddle": "Si11 8.52 7.66 14.62; Si12 10.83 7.65 15.15; P23 7.85 5.69 13.63; Si24 11.41 5.80 13.79; Si27 7.78 9.73 13.75; Si28 11.41 9.52 13.79; Si145 6.98 6.88 18.50; Si146 9.04 7.26 17.43; H147 7.93 7.44 16.09; H148 9.56 8.57 17.88; H149 9.94 6.09 17.63; H150 6.26 5.75 17.85; H151 7.19 6.58 19.94; H152 6.17 8.11 18.36", "the path's end": "Si11 8.35 7.64 14.87; Si12 10.76 7.65 14.98; P23 7.85 5.72 13.68; Si24 11.41 5.75 13.75; Si27 7.79 9.66 13.77; Si28 11.41 9.56 13.74; Si145 10.92 5.86 18.43; Si146 11.61 7.70 17.16; H147 7.74 7.42 16.22; H148 11.17 8.97 17.80; H149 13.09 7.74 17.04; H150 11.56 4.62 17.91; H151 11.33 6.06 19.85; H152 9.45 5.72 18.35"}, "notes_on_the_results": {"doubts": ["The program warned of the lowest product in HSE06-D3(BJ) (dispersion reference change)."]}, "run_times": ["relaxations with the learned potential PET-MAD and D3(BJ) (144 atoms): 38 s on 8 vCPUs (Intel Xeon).", "r²SCAN+rVV10 relaxation in our DFT code, with the learned potential PET-MAD choosing the steps, 13 runs (144 to 152 atoms): 257 to 1,709 s each on 16 vCPUs (AMD EPYC, Intel Xeon).", "r²SCAN+rVV10 single point in our DFT code, with a search for lower electronic states, 16 runs (144 to 152 atoms): 245 to 1,095 s each on 16 vCPUs (AMD EPYC, AMD EPYC 9755, Intel Xeon 6975P-C).", "search for the step's paths with the learned potential PET-MAD and D3(BJ), 2 runs (152 to 166 atoms): 2,163 to 5,142 s each on 16 vCPUs (AMD EPYC, Intel Xeon).", "r²SCAN+rVV10 relaxation of a molecule in our DFT code, with the learned potential PET-MAD choosing the steps (8 atoms): 16 s on 8 vCPUs (AMD EPYC).", "r²SCAN+rVV10 single point of a molecule in our DFT code, with a search for lower electronic states (8 atoms): 25 s on 8 vCPUs (AMD EPYC).", "r²SCAN+rVV10 search for saddles and their ends in our DFT code, with the learned potential PET-MAD choosing the steps (152 atoms): 3,260 s on 16 vCPUs (AMD EPYC).", "search for the lowest product with the learned potential PET-MAD and D3(BJ) (152 atoms): 548 s on 16 vCPUs (AMD EPYC).", "rev-vdW-DF2 single point in our DFT code, with a search for lower electronic states, 2 runs (144 to 152 atoms): 212 to 238 s each on 16 vCPUs (AMD EPYC, AMD EPYC 9755).", "RPBE single point in our DFT code, with a search for lower electronic states, 2 runs (144 to 152 atoms): 185 to 188 s each on 16 vCPUs (AMD EPYC, AMD EPYC 9755).", "HSE06-D3(BJ) single point in our DFT code, with a search for lower electronic states (152 atoms): 24 s on one H100.", "rev-vdW-DF2 single point of a molecule in our DFT code, with a search for lower electronic states (8 atoms): 11 s on 8 vCPUs (AMD EPYC).", "RPBE single point of a molecule in our DFT code, with a search for lower electronic states (8 atoms): 6 s on 8 vCPUs (AMD EPYC).", "HSE06-D3(BJ) single point of a molecule in our DFT code, with a search for lower electronic states (8 atoms): 13 s on 8 vCPUs (AMD EPYC).", "HSE06-D3(BJ) single point in our DFT code, with a search for lower electronic states (144 atoms): 19 s on one H200.", "rev-vdW-DF2 single points on 3 structures in our DFT code, with a search for lower electronic states (152 atoms): 324 s on 16 vCPUs (AMD EPYC).", "RPBE single points on 3 structures in our DFT code, with a search for lower electronic states (152 atoms): 223 s on 16 vCPUs (AMD EPYC).", "HSE06-D3(BJ) single points on 3 structures in our DFT code, with a search for lower electronic states (152 atoms): 57 s on one H200.", "r²SCAN+rVV10 force constants by finite differences in our DFT code, 4 runs (144 to 152 atoms): 1,256 to 1,929 s each on 16 vCPUs (AMD EPYC).", "r²SCAN+rVV10 force constants by finite differences in our DFT code (8 atoms): 80 s on 8 vCPUs (AMD EPYC)."]}